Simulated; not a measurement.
{"step": "SiH3N(CH3)2* → SiH2N(CH3)2* + H*", "covered_by": "CH3CH(CH3)O*, 6 in the cell, or 4.4 a nm²", "face": "C54-TiSi₂(111)", "about": "Part of a network of reactions for the thermal atomic layer deposition of TiSi2 on itself. The slab was cut from the crystal at rev-vdW-DF2's lattice (a = 4.805, b = 8.267, c = 8.541 Å), and is 6.9 Å thick, with its lowest 42% of atoms held and Si outermost. In rev-vdW-DF2 it had the lowest surface energy of 26 endings of 9 low-index faces that aren't polar, each in its smallest cell, at chemical potentials midway between those of the film's equilibria with its two neighbouring solids. In rev-vdW-DF2's tests of this slab with Cl, CO and an adatom, a finer k-mesh than the energies' moved an energy of adsorption by up to 0.01 eV (1.1%), a wider cell (where the site was the same) by 0.006 eV (0.5%), and more held layers by 0.04 eV (3.5%), where the percentages are of those energies' mean size. The film is taken to be this form of the crystal, though it may grow in another, or be amorphous.", "method": "Plane-wave PAW DFT in our DFT code. rev-vdW-DF2 made the structures and vibrations, from starts that learned potentials proposed, and r²SCAN+rVV10, optB88-vdW and RPBE are single points on those structures. optB88-vdW is close kin to rev-vdW-DF2, so their agreement shows little. RPBE has no dispersion, so it binds large fragments too weakly, to the slab and to each other. A star marks what is adsorbed. Energies are electronic, with no zero-point energy unless they say so. PET-MAD ran with D3 dispersion. The slab is Ti24Si48, with its lowest 30 atoms held, in a cell of 1.36 nm² by 27.5 Å, with a dipole correction. Its k-mesh is 2×2 shifted for structures and 3×3 for energies, which are extrapolated from a Gaussian smearing of 0.2 eV. Each energy had a search for lower electronic states. rev-vdW-DF2's also tested for a magnet, and the other methods have spin only where it found one. In a bond or a structure the slab's atoms are marked (s) and the layer's (l), and z is from the slab's highest atom under the layer alone. Atoms count as bonded within 1.22 times the sum of their covalent radii plus 0.1 Å, and hollows of different stacking aren't told apart. Wavenumbers are with the slab held still, so by the reduced mass the stretch of a bond to one of its atoms is too low, by up to about half where that atom is much the lighter. The layer is held still too, so the stretch of a heavy atom's bond to one of its light atoms can be several times too low. The layer's copies are spectators, and whatever the equation names is added to them. Every structure has that same count, which stay whole on the slab but are arranged anew, and its energy is taken against the layer alone, as its own search arranged it, which needn't be the lowest way. What is added can squeeze the spectators into the rest of a small cell, which can cost more than on a wide face at this coverage. Only a metal atom that is added, bare or in a complex, may bond to spectators, and not if one of its ligands is their like. Any other bond to one counts as another species, and so as another step. Whether such a layer would form, or last at a process's temperature, isn't tested here. Each reactant and product is at its lowest found, in a cell of its own with the whole layer. But SiH3N(CH3)2* was sought by landing the free molecule, so a lower form may lie behind a barrier. A path may pass through such a form, and the values still count from the given one.", "the_layer_alone_in_rev-vdW-DF2": {"copies_by_their_bonds": {"O to 1 Si": 3, "O to 1 Si and 1 Ti": 3}, "it_rebuilds_the_face": "It moves atoms of the slab by up to about 1.1 Å."}, "search": "The learned potential PET-MAD began 18 scans and 40 guesses with the bonds half made, tried tops in 112 further arrangements of the spectators, and refined the lowest. DFT tried 2 of its lowest paths, and a lower one may exist. Moves between sites, of the spectators too, are taken to be faster than the step.", "known_errors": ["Against 15 barriers of small molecules on Ru, Rh, Ir and NiAl, derived from measurements (three are those of functionals that match molecular beams, one of them RPBE), the mean absolute error was 0.41 eV (46% of the mean size) in rev-vdW-DF2, 0.50 (55%) in r²SCAN+rVV10, 0.35 (39%) in optB88-vdW and 0.16 (18%) in RPBE. On average rev-vdW-DF2 put the 7 from the gas 0.56 eV (77%) too low, the 5 splittings on the surface 0.29 eV (31%) too low and the 3 recombinations 0.28 eV (22%) too high. In rev-vdW-DF2, 29 differences between them of over 0.2 eV (0.87 on average) were 58% off, and 86% had the right sign. So rev-vdW-DF2 missed our pass mark (0.2 eV and 25%, with differences under 50% off and 85% right in sign). RPBE met it. Trends between faces are barely tested. No measured case had a halogen, a precursor or a large ligand, or was on Mo or a silicide.", "That check is of clean faces. Among spectators only two values were checked, water's binding among O on Ru and CO's barrier to burning among O on Rh (with 0.44 of a layer, against the measured 0.5), and the mean absolute error was 0.18 eV (20% of the mean size) in rev-vdW-DF2, 0.33 (37%) in r²SCAN+rVV10, 0.18 (21%) in optB88-vdW and 0.27 (30%) in RPBE. These are too few for a pass.", "A lower arrangement may exist. A fragment that is no step's reactant has seldom had such a start.", "Of 161 random states and tops on covered faces, a search twice as long from another seed found one lower by over 0.1 eV for 29 (18%), by 1.12 eV at most, and only a higher one for 25. It found one for 1 of the 2 that had none.", "In 14 random cases with no spin in the narrower cells, VASP's r²SCAN+rVV10 gave the saddles' heights over their two ends within 0.008 eV of this program's on average (1.0% of their mean size), and 0.04 eV at worst."], "outcome": "The top is a saddle that was converged on DFT's forces, with a negative curvature along its mode. DFT relaxations from its two sides gave the structures before and after it. Those could stop at 0.05 eV/Å, so either may be a shelf and no true minimum.", "top_above_the_reactants_eV": {"covered": {"r²SCAN+rVV10": 1.67, "optB88-vdW": 1.75, "RPBE": 3.0}, "clean": {"rev-vdW-DF2": 0.02, "r²SCAN+rVV10": 0.01, "optB88-vdW": 0.03, "RPBE": 0.01}}, "top_above_the_free_molecule_eV": {"covered": {"r²SCAN+rVV10": 1.34, "optB88-vdW": 1.28, "RPBE": 3.14, "signs": "agree"}, "clean": {"rev-vdW-DF2": -1.01, "r²SCAN+rVV10": -1.1, "optB88-vdW": -0.92, "RPBE": 0.0}}, "rise_of_the_top_from_the_clean_face_eV": {"r²SCAN+rVV10": 2.44, "optB88-vdW": 2.2, "RPBE": 3.14, "signs": "agree"}, "rates": {"about": "By transition-state theory, at kT/h over the highest in free energy of the top and the two sides, with no tunnelling, diffusion or count of equivalent paths. Where two fragments meet, a constant is per site, and is to be multiplied by both coverages. The adsorbate's atoms vibrate harmonically on a rigid slab, with imaginary modes and those under 50 cm⁻¹ raised to that, which understates the entropy of what is loosely bound. They leave out the layer's own vibrations and the entropy of its arrangements. The products apart have no energy here, so no rise to them is counted.", "°C": [200, 300, 400], "forward": {"rev-vdW-DF2_zero_point_change_to_the_top_eV": -0.07, "rev-vdW-DF2_prefactor_over_the_top_at_300_°C_per_s": "4.7e+10", "log10_rate_constant_per_s": {"rev-vdW-DF2": [-6.7, -3.7, -1.6], "r²SCAN+rVV10": [-6.4, -3.4, -1.3], "optB88-vdW": [-7.2, -4.1, -1.9], "RPBE": [-20.5, -15.0, -11.2], "range": [14.1, 11.6, 9.9], "range_without_RPBE": [0.8, 0.7, 0.6]}}, "from_the_gas": {"about": "Of an ideal gas that is trapped at every collision, and then either leaves or takes this step, on 15 sites a nm². It assumes a free way to where the path begins, which may be a ready hole in the layer, so the real chance may be orders of magnitude lower.", "collisions_per_site_and_s_at_10_Pa": [9300.0, 8500.0, 7800.0], "log10_chance_per_collision_if_the_way_in_is_free": {"rev-vdW-DF2": [-20.0, -17.4, -15.5], "r²SCAN+rVV10": [-19.7, -17.1, -15.3], "optB88-vdW": [-19.0, -16.5, -14.8], "RPBE": [-38.8, -32.9, -28.7], "range": [19.8, 16.4, 13.9], "range_without_RPBE": [1.0, 0.9, 0.7]}}}, "in_rev-vdW-DF2": {"apart": {"SiH3N(CH3)2*": "it lies clear of the slab", "H*": "H to 1 Si and 1 Ti"}, "along_the_path": {"before": {"eV_against_the_top_on_the_structures_mesh": -0.42, "parting_Si10–H12_Å": 1.49, "bonded": "no bond to the slab"}, "top": {"eV_against_the_top_on_the_structures_mesh": 0.0, "parting_Si10–H12_Å": 1.72, "bonded": "Si to 1 Si"}, "after": {"eV_against_the_top_on_the_structures_mesh": -0.59, "parting_Si10–H12_Å": 3.14, "bonded": "Si to 1 Si; H to 1 Si"}}, "at_the_top": {"bonds_to_the_slab_Å": {"Si10–Si(s)": [2.69]}, "own_bonds_Å": {"C1–N5": 1.44, "N5–C6": 1.45, "N5–Si10": 1.76, "Si10–H11": 1.49, "Si10–H12": 1.72, "Si10–H13": 1.51}, "bader_charge_e": -0.2, "bader_charges_e": {"C1": 0.37, "N5": -1.41, "C6": 0.36, "Si10": 2.35}, "work_function_eV": {"the_layer_alone": 3.34, "with_it": 3.16}, "wavenumbers_cm-1": "437i 80 97 125 145 160 192 222 253 301 328 397 494 618 769 803 848 860 985 1051 1056 1085 1126 1181 1261 1389 1415 1423 1431 1449 1469 2036 2138 2833 2846 2872 2880 3017 3078", "to_the_nearest_spectators_Å": ["H3–H(l) 2.07", "H8–H(l) 2.32", "Si10–H(l) 2.68"], "structure_Å": "C1 0.00 0.00 4.32; H2 0.75 0.56 4.92; H3 -0.47 0.70 3.62; H4 -0.78 -0.35 5.02; N5 0.61 -1.10 3.60; C6 1.24 -2.04 4.51; H7 2.01 -1.55 5.14; H8 1.71 -2.86 3.95; H9 0.50 -2.48 5.21; Si10 0.68 -1.29 1.86; H11 -0.61 -1.82 1.32; H12 0.45 0.32 1.29; H13 1.67 -2.43 1.85; Si(s) 1.61 -1.36 -0.66; H(l) -0.57 2.75 3.43; H(l) 3.80 -3.50 3.19; H(l) -1.88 -0.79 2.47"}}, "notes": ["SiH3N(CH3)2* is bound differently on the clean face (N to 1 Si; Si to 1 Si and 1 Ti; H to 1 Ti), so the two faces' values are of unlike states.", "In RPBE the reactant lies above the free molecule at this structure, so barriers and rates from that state mean little there."], "doubts": ["Some of these results are doubtful; see the notes after them."], "notes_on_the_results": {"doubts": ["SiH3N(CH3)2*, with the layer, moves an atom of the slab by about 1.12 Å, so it doesn't simply lie on the face as that was cut.", "In rev-vdW-DF2 2 of 6 starts of SiH3N(CH3)2* didn't stay as they were. The lowest of those became SiH2N(CH3)2* + H*, 1.75 eV above the given state, which may be short-lived.", "On PET-MAD 19 of 112 starts of SiH3N(CH3)2* broke up, so it may split where it reaches the slab, as most of those starts put it in a ready hole in the layer. Its state is only the lowest that stayed whole.", "In rev-vdW-DF2 1 of 5 starts of SiH3N(CH3)2* on the clean face didn't stay as they were. The lowest of those became SiH2N(CH3)2* + H*, 0.27 eV above the given state, which may be short-lived.", "H*, with the layer, moves an atom of the slab by about 1.46 Å, so it doesn't simply lie on the face as that was cut.", "The top, with the layer, moves an atom of the slab by about 1.75 Å, so it doesn't simply lie on the face as that was cut."]}, "run_times": ["a search for a fragment's layers with the learned potential PET-MAD (204 atoms): 7,792 s on 16 vCPUs (AMD EPYC).", "anneals by molecular dynamics, and relaxations with a learned potential, and not DFT (138 atoms): 134 s on one shared H100.", "relaxations with a learned potential, and not DFT (138 atoms): 3 s on one shared H100.", "rev-vdW-DF2 relaxation of a slab in our DFT code, 5 runs (138 atoms): 141 to 337 s each on 16 vCPUs (AMD EPYC).", "rev-vdW-DF2 single point on a slab in our DFT code, with a search for lower electronic states, 4 runs (138 to 151 atoms): 39 to 713 s each on 16 vCPUs (AMD EPYC, Intel Xeon).", "a search for a fragment's poses with the learned potential PET-MAD (85 atoms): 1,448 s on 16 vCPUs (AMD EPYC).", "a search for a step's saddles with the learned potential PET-MAD, 2 runs (85 to 151 atoms): 669 to 5,010 s each on 16 vCPUs (AMD EPYC, Intel Xeon).", "a search for a fragment's poses among spectators with the learned potential PET-MAD (151 atoms): 7,183 s on 16 vCPUs (Intel Xeon).", "rev-vdW-DF2 search for a saddle and its ends in our DFT code, with the learned potential PET-MAD choosing the steps (151 atoms): 1,142 s on 16 vCPUs (AMD EPYC).", "r²SCAN+rVV10 single point on a slab in our DFT code, with a search for lower electronic states, 2 runs (138 to 151 atoms): 206 to 575 s each on 16 vCPUs (AMD EPYC, Intel Xeon).", "optB88-vdW single point on a slab in our DFT code, with a search for lower electronic states, 2 runs (138 to 151 atoms): 116 to 147 s each on 16 vCPUs (Intel Xeon).", "RPBE single point on a slab in our DFT code, with a search for lower electronic states, 2 runs (138 to 151 atoms): 59 to 66 s each on 16 vCPUs (Intel Xeon).", "rev-vdW-DF2 force constants of an adsorbate by finite differences in our DFT code, 3 runs (151 atoms): 481 to 1,203 s each on 16 vCPUs (AMD EPYC, Intel Xeon)."]}